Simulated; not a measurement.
{"formula": "Cu2AuGa", "space_group": "P4/mmm", "property": "orbital make-up of the electronic states", "method": {"name": "r²SCAN, with Löwdin's projections of the states", "program": "our DFT code", "known_error": "In our tests on 61 crystals, our DFT code and VASP agreed within 0.05 eV on a centre and 1 point on a share nine times in ten, but another choice of orbitals often changes a share by 10 to 60% of itself, and typically moves a centre by 0.1 eV, or by 0.3 for an early metal's d and 0.7 for a metal's p."}, "notes": ["Our DFT code projects the states on free atoms' orbitals, made orthogonal by Löwdin's method, and our own script averages over energy, so counts and shares are approximate.", "A shell's centre is the mean energy of the middle 80% of its filled states, over all its element's atoms, and its marks are the means around their 10% and 90% points. Its count includes its share of the bonds, so a formally empty shell has one too.", "Energies are from the Fermi level, and states are counted down to −12 eV, or −17 for Ga 4s and Ga 4p. A shell may have gaps between its marks, so its centre is a mean and needn't be a level. Weight in a distant band can pull a mark far out, and the centre too.", "Densities of states are of both spins, and are converged to about 5%, except beside narrow peaks and in dips. Those at the Fermi level are averaged over about 0.1 eV, so beside a steep edge they take in its tail.", "The rest of the states lies in shells that aren't named, such as most elements' outer s, or in no orbital, as between the atoms. Most metals' empty p shells aren't projected on, so their neighbours' counts and shares take in part of that weight.", "These states are calculated without spin–orbit coupling, which would split Au 5d."], "values": {"filled_shells": {"Cu 3d": {"electrons_per_atom": 9.8, "centre_eV": -3.13, "lower_mark_eV": -4.7, "upper_mark_eV": -2.2}, "Au 5d": {"electrons_per_atom": 9.6, "centre_eV": -5.54, "lower_mark_eV": -6.8, "upper_mark_eV": -3.0}, "Ga 4s": {"electrons_per_atom": 1.4, "centre_eV": -7.11, "lower_mark_eV": -10.1, "upper_mark_eV": -1.7}, "Ga 4p": {"electrons_per_atom": 2.7, "centre_eV": -4.24, "lower_mark_eV": -7.9, "upper_mark_eV": -0.5}}, "states_at_the_fermi_level_per_eV_per_atom": 0.28, "mean_states_per_eV_per_atom_in_ranges_from_the_fermi_level": {"−1.5 to 0 eV": 0.33, "−0.3 to 0 eV": 0.3, "0 to 0.3 eV": 0.28, "0 to 1.5 eV": 0.26}, "shares_at_the_fermi_level_percent": {"Ga 4p": 42, "Cu 3d": 18, "Au 5d": 8, "Ga 4s": 7, "the rest": 25}, "states_at_the_fermi_level_per_eV_per_atom_of_its_element": {"Cu 3d": 0.1, "Au 5d": 0.095, "Ga 4s": 0.078, "Ga 4p": 0.47}}, "structure": {"cell": {"a": 3.833, "c": 3.766}, "sites": [["Cu", "2e", 0, 0.5, 0.5], ["Au", "1a", 0, 0, 0], ["Ga", "1c", 0.5, 0.5, 0]], "relaxed_in": "r²SCAN", "starting_structure": "a calculated one from the Alexandria database"}, "ground_state": {"method": "r²SCAN", "program": "our DFT code", "energy_above_hull_meV_per_atom": 31, "magnetic_order": "none"}, "notes_on_the_results": {"notes": ["Within 1.5 eV of the Fermi level the density of states, per eV and atom and averaged over about 0.1 eV, is highest (0.41) at −0.60 eV. Within 1.5 eV of the Fermi level it is lowest (0.21) at the lower end of that range.", "The remaining notes are on the crystal's structure and ground state.", "Another structure of this formula, one from OQMD in space group Pmmn, lies 26 meV per atom below the crystal."]}, "run_times": {"this_property": ["Our DFT code, r²SCAN single point with density of states (4 atoms, 810 k-points, 17×17×17 k-mesh for the density of states): 17 s on 4 vCPUs (AMD EPYC)."]}}